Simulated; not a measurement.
{"formula": "YScGe2O7", "space_group": "C2", "property": "relaxed structure and formation energy", "method": {"name": "r²SCAN", "program": "our DFT code", "known_error": "On oxides and halides in our tests, it missed measured formation enthalpies by 0.07 eV per atom and volumes by 1% on average. Its competing phases and elements may have used any of our builds. Put on one zero, their energies agreed within 0.13 meV per atom in nine of ten, but about one magnetic run in fifty ended in another state."}, "notes": ["A learned potential took the relaxation's first steps, and DFT finished it. No distortion of lower symmetry was looked for, except any that an order of spins or orbitals brings, so the crystal may be unstable against one.", "The hull is built from a list of measured and predicted phases of these elements, in the same method. Most of those were relaxed by a learned potential and then loosely by DFT, which in a few left the potential's cell as it was.", "In our tests the cohesive energies of 22 transition metals missed by 0.4 eV per atom on average, and a compound carries its elements' errors in proportion.", "A label such as O1 counts that element's sites, in the structure's order.", "Our list of phases has no other structure of this formula, so none was compared.", "The gap in r²SCAN is typically 20 to 30% too narrow, by our tests."], "structure": {"cell": {"a": 6.824, "b": 8.824, "c": 4.885, "beta": 101.49}, "sites": [["Y", "2a", 0, 0, 0], ["Sc", "2a", 0, 0.6088, 0], ["Ge", "4c", 0.2279, 0.292, 0.4137], ["O", "2b", 0, 0.2335, 0.5], ["O", "4c", 0.1023, 0.7995, 0.2692], ["O", "4c", 0.214, 0.4584, 0.2174], ["O", "4c", 0.2384, 0.6359, 0.7938]], "relaxed_in": "r²SCAN", "before_relaxation": {"source": "a calculated one from the Alexandria database", "space_group": "C2", "cell": {"a": 6.875, "b": 8.947, "c": 4.937, "beta": 101.66}, "sites": [["Y", "2a", 0, 0, 0], ["Sc", "2a", 0, 0.6105, 0], ["Ge", "4c", 0.2272, 0.2938, 0.4113], ["O", "2b", 0, 0.234, 0.5], ["O", "4c", 0.1017, 0.8008, 0.2704], ["O", "4c", 0.2132, 0.4601, 0.2158], ["O", "4c", 0.2398, 0.638, 0.797]]}}, "values": {"formation_energy_eV_per_atom": -2.805, "energy_above_hull_meV_per_atom": 7, "cohesive_energy_eV_per_atom": 6.06, "band_gap_eV": 4.82, "gap_is_direct": true, "least_direct_gap_eV": 4.82, "density_g_per_cm3": 4.51, "volume_Å3_per_atom": 13.1, "magnetic_order": "none", "dimensions_of_bonding": 3, "is_polar": true, "nearest_neighbours_Å": {"Ge–O": 1.74, "Sc–O": 2.09, "Y–O": 2.22}, "neighbours": {"Y": "6 O (2 at 2.22, 2 at 2.23 and 2 at 2.43 Å) [2 more O at 3.20 Å]", "Sc": "6 O (2 at 2.09, 2 at 2.10 and 2 at 2.16 Å)", "Ge": "4 O (1 at 1.74, 2 at 1.75 and 1 at 1.77 Å) [GeO₄ tetrahedron, angles 98 to 115°]", "O1": "2 Ge at 1.77 Å (146° apart)", "O2, O3 and O4": "1 Ge at 1.74 to 1.75 Å, 1 Sc at 2.09 to 2.16 Å and 1 Y at 2.22 to 2.43 Å"}, "shortest_distances_of_other_pairs_Å": {"Ge–Ge": 3.38, "Sc–Ge": 3.41, "Y–Ge": 3.45, "Y–Sc": 3.45}, "lowest_mixture_of_other_formulas": [{"formula": "Sc2Ge2O7", "space_group": "Fd-3m", "share_of_atoms": 0.5, "formation_energy_eV_per_atom": -2.771, "structure_is_from": "the Materials Project"}, {"formula": "Y2Ge2O7", "space_group": "Fd-3m", "share_of_atoms": 0.5, "formation_energy_eV_per_atom": -2.854, "structure_is_from": "the Materials Project"}], "energy_above_that_mixture_meV_per_atom": 7}, "repeats": [{"of": "relaxation and ground state", "report": ["VASP relaxed YScGe₂O₇ again in r²SCAN, from our DFT code's structure but with its own starting spins, with VASP's own PAW files and energies of the elements. Our DFT code's values are in brackets.", "It has space group C2, with a = 6.827 Å (6.824 Å), b = 8.832 Å (8.824 Å), c = 4.892 Å (4.885 Å), β = 101.47° (101.49°), and no atom shifted by more than 0.012 Å within the cell.", "Formation energy: −2.795 eV per atom (−2.805).", "Volume: 13.14 Å³ per atom (13.10).", "Gap: 4.73 eV (4.82)."], "run_times": {"this_calculation": ["The learned potential PET-OMat, finite-difference Hessian to precondition DFT's relaxation (11 atoms): 10 s on 4 vCPUs (Intel Xeon)."]}}], "notes_on_the_results": {"notes": ["Through its 6 O, Y shares edges with 3 Sc, and corners with 6 Ge. Through its 6 O, Sc shares edges with 3 Y, and corners with 6 Ge. Through its 4 O, Ge shares corners with 3 Y, 3 Sc and 1 Ge (Ge–O–Ge 146°).", "The formation energy is relative to hcp Y (ferromagnetic in r²SCAN, unlike the real metal; the moments lower that metal by about 40 meV per Y atom), hcp Sc (ferromagnetic in r²SCAN, unlike the real metal; the moments lower that metal by about 40 meV per Sc atom), diamond Ge and O₂ molecules.", "The relaxed crystal is itself among the listed phases, one from Alexandria.", "No moments survive from a start with parallel spins.", "The band gap is direct, at Γ."]}, "run_times": {"relaxation_and_ground_state": ["The learned potential PET-MAD, first guess at the structure, which DFT may not use (11 atoms): 13 s on 4 vCPUs (Intel Xeon).", "Our DFT code, r²SCAN single point, 2 runs (11 atoms): 10 s (75 k-points, spin-polarised) and 29 s (288 k-points) on 4 vCPUs (AMD EPYC).", "Our DFT code, r²SCAN relaxation (11 atoms, 75 k-points, 5 steps): 12 s on 4 vCPUs (AMD EPYC).", "Our DFT code, r²SCAN single point with band energies (11 atoms, 75 k-points, bands at 131 k-points): 13 s on 16 vCPUs (AMD EPYC).", "Our DFT code, r²SCAN single point with band energies (11 atoms, 75 k-points, bands at 5 k-points): 6 s on 4 vCPUs (AMD EPYC).", "Together these used 8.1 vCPU-minutes."]}}